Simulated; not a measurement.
{"formula": "Sc3Mn2Ga6", "space_group": "Pnma", "property": "Bader charges", "method": {"name": "r²SCAN, with Bader's analysis of the density", "program": "our DFT code", "known_error": "In our tests on over 100 crystals, our DFT code's and VASP's mean charges of an element differed by 0.01 e in the median, and by about 0.3 e at most, in perchlorates, where our DFT code's match a calculation with all the electrons."}, "notes": ["Sites are numbered by element in the order of the structure's list, and are given only where an element's atoms differ by 0.05 e or more.", "A Bader charge is not an oxidation state: in a salt it's usually smaller, and in an alloy it also counts how the atoms share the space.", "Our own script averages the atoms' charges, and gives any maximum of the density on a bond between two like atoms of a non-metal or metalloid to those atoms.", "Electrons between the atoms, as in an electride, count as an atom's unless the density has a maximum there.", "The remaining notes are on the crystal's structure and ground state.", "r²SCAN can give a metal moments that are too large, or that the real one lacks, and can choose the wrong order."], "caution": "The crystal's structure or ground state is in some doubt; see the notes after the results.", "structure": {"cell": {"a": 8.059, "b": 8.511, "c": 10.767}, "sites": [["Sc", "4c", 0.0494, 0.25, 0.0677], ["Sc", "8d", 0.0621, 0.5567, 0.6419], ["Mn", "4c", 0.1411, 0.25, 0.7668], ["Mn", "4c", 0.189, 0.25, 0.5165], ["Ga", "4c", 0.2246, 0.25, 0.284], ["Ga", "4c", 0.4003, 0.25, 0.9197], ["Ga", "8d", 0.114, 0.5827, 0.1502], ["Ga", "8d", 0.2043, 0.005, 0.9147]], "relaxed_in": "r²SCAN", "starting_structure": "a measured one from the Crystallography Open Database"}, "values": {"mean_charges_e": {"Sc": 1.47, "Mn": 0.06, "Ga": -0.75}, "charges_of_unlike_sites_e": {"Mn1": 0.18, "Mn2": -0.07, "Ga1": -1.17, "Ga2": -0.78, "Ga3": -0.65, "Ga4": -0.63}, "mean_basin_volumes_Å3": {"Sc": 11.9, "Mn": 14.4, "Ga": 20.0}}, "ground_state": {"method": "r²SCAN", "program": "our DFT code", "energy_above_hull_meV_per_atom": 4, "magnetic_order": "antiferromagnetic", "kind_of_order_is_decided_in_this_method": false}, "notes_on_the_results": {"notes": ["The remaining notes are on the crystal's structure and ground state.", "The magnetic order is undecided, since the lowest states are too close to rank with confidence.", "In its magnetic order, a distortion shifts atoms by up to 0.02 Å, which is averaged out in the structure that is given."]}, "run_times": {"this_property": ["Our DFT code, r²SCAN single point with Bader charges (88 atoms, 72 k-points, spin-polarised): 22 min on 32 vCPUs (AMD EPYC)."]}}